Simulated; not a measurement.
{"material": "amorphous SiO₂/largely crystalline HfO₂ with an oxide layer of 75% Nb and 25% Mg", "family": "dipole layers between amorphous silica and largely crystalline hafnia", "design": {"dopant": "Mg", "codopant": "Nb", "share": 75}, "added_cations_1e14_per_cm2": {"Mg": 1.81, "Nb": 5.44}, "method": "Learned potentials made this structure. NEP89 quenched the two films, and PET-MAD relaxed them, and then, with every mass set to 25 u, melted the middle of the stack at 5000 K, held it at 3200 K for 4.5 ps, cooled it to 1400 K in 9 ps and then to 100 K, and relaxed it. r²SCAN at 500 eV (PAW, Γ point, dipole correction) then relaxed it for up to 12 steps, towards 0.12 eV/Å. Atoms tagged 0 stayed where the potentials put them, and those tagged 2 moved as one body. The undoped stacks' and crystalline oxides' values were calculated beforehand in the DFT code, with the same PAW files. A threshold shift is the vacuum step of a blank, which is the same stack with a layer of HfO₂, less this stack's.", "check_against_measurements": "This method missed its check: for six elements, differences between mean shifts were 0.32 V off, where 0.25 was allowed and predicting no change gives 0.44. That supports a large change's direction, and not its size. The other quantities are unchecked. No measured shift was compared for Nb.", "limits": "There is no silicon channel, gate metal or fixed charge, and the layer was put at the interface by hand. The potentials have no explicit long-range electrostatics. PET-MAD's energies favour large dipoles more than r²SCAN's do, so it probably exaggerates differences between layers. The slab's free faces can set its gap. The melt's height is fixed by an assumed volume for each oxide, which the added thickness mostly repeats.", "note": "This is one small glass. Its step scatters from glass to glass by 0.6 to 1.2 V, depending on the layer, so only the mean of many is a prediction. A state's shares are as the DFT code divides it among the atoms, and another division would give other shares.", "zero_of_the_shifts": "The blank only adds HfO₂ to HfO₂, which should shift nothing, yet its vacuum step lies 0.26 ± 0.05 V from that of the stack with no layer, for an unknown cause. So the zero of these shifts is unsure by about that much, and those from the blank were mostly more negative than the measured ones. This layer's mean shift is negative from the blank and positive from the stack with no layer, so the calculation doesn't show which way it moves a threshold.", "threshold_shift_of_all_cells_V": {"mean": -0.23, "standard_error": 0.07, "cells": 128, "mean_from_the_stack_with_no_layer": 0.035}, "r2SCAN": {"vacuum_step_hafnia_less_silica_eV": -0.911, "slab_gap_eV": 3.557, "highest_filled_state_shares": {"O": 0.94, "Si": 0.0, "Hf": 0.03, "Nb": 0.02, "Mg": 0.0}, "lowest_empty_state_shares": {"O": 0.33, "Si": 0.01, "Hf": 0.06, "Nb": 0.6, "Mg": 0.0}, "threshold_shift_V": -0.04, "largest_force_left_eV_per_angstrom": 0.664, "dopants": {"Mg": {"effective_coordination_number": 3.99, "oxygen_bond_angstrom": 2.021, "share_of_its_oxygens_on_Si": 0.56, "share_of_its_oxygens_on_Hf": 0.44}, "Nb": {"effective_coordination_number": 4.95, "oxygen_bond_angstrom": 1.936, "share_of_its_oxygens_on_Si": 0.34, "share_of_its_oxygens_on_Hf": 0.55}}, "Si_O_Si_bridges": 42, "oxygens_on_one_Si": 12, "O_O_bonds": 0}, "structure_from_the_learned_potentials": {"cell_angstrom": [10.5, 10.5, 29.0], "elements": "O O O O Si O O Si O O O Si O O Si O O Si O O O O O O O O O O Si O Si O Si O O Si O Si O O O O Si O Si O O Si O O Si Si Si O O Si O O O O O Si Si O Si Si O Si Si Si O O O O O O O O O O Hf Hf Hf Hf Hf O Hf O O Hf Hf O O O O O O O O Hf O O O Hf Hf O Hf O O Hf Hf O Hf O O Hf O O O O O O Hf O O Hf Hf Hf O O Hf Hf Hf O Hf O O O O O O O O O Nb O O O O Nb O Mg O O O O O Nb O Mg O O Nb O O Nb O Nb O", "tags": "0100001010110000100011001011011001110111011010101010100011111110001101102121212122212111221212222211221212211112222121111221121121112222111112211111111111111111111111111", "positions_angstrom": [[1.927, 1.31, 7.484], [7.88, 8.255, 18.227], [3.949, 4.829, 5.713], [0.362, 1.265, 5.363], [1.901, 1.433, 5.851], [4.692, 8.739, 5.229], [6.168, 5.185, 9.961], [2.369, 4.428, 5.843], [10.228, 6.048, 11.976], [0.579, 6.617, 7.287], [1.436, 9.03, 14.763], [2.715, 4.514, 14.011], [9.398, 4.539, 7.064], [5.057, 4.369, 7.914], [8.849, 8.543, 5.909], [2.846, 0.21, 5.337], [8.258, 1.261, 13.765], [0.757, 1.27, 8.6], [10.086, 7.746, 5.187], [2.122, 8.178, 5.708], [2.721, 0.274, 13.345], [0.202, 6.738, 14.827], [7.41, 8.107, 5.276], [7.438, 3.297, 8.289], [5.1, 10.441, 9.531], [5.612, 6.641, 6.522], [4.883, 7.752, 9.091], [2.942, 8.25, 12.647], [5.364, 5.053, 6.483], [1.984, 6.716, 10.747], [3.136, 1.713, 12.756], [6.166, 9.104, 7.347], [8.04, 3.655, 6.812], [2.032, 2.241, 11.697], [0.14, 5.268, 9.412], [8.582, 8.27, 9.118], [9.86, 1.13, 7.796], [0.78, 1.739, 10.887], [6.226, 9.57, 16.35], [0.618, 2.619, 9.535], [2.357, 2.89, 5.289], [8.53, 9.742, 9.666], [0.862, 7.905, 15.761], [6.804, 4.389, 6.002], [0.376, 6.448, 10.516], [1.598, 4.3, 7.298], [3.542, 10.393, 16.055], [5.981, 8.136, 6.039], [0.274, 1.71, 14.355], [1.528, 5.65, 5.088], [5.448, 1.195, 10.507], [9.491, 1.085, 6.209], [6.079, 3.855, 9.034], [8.904, 10.156, 5.757], [3.611, 9.394, 7.535], [0.962, 7.053, 5.769], [1.115, 4.35, 14.095], [10.002, 7.728, 9.945], [7.325, 7.386, 9.752], [0.965, 0.325, 9.939], [5.363, 2.59, 9.725], [9.618, 2.011, 13.284], [5.808, 6.796, 10.048], [8.875, 8.168, 7.483], [4.966, 9.235, 8.426], [0.256, 5.11, 7.802], [4.777, 6.833, 11.342], [3.213, 6.86, 11.864], [3.306, 9.262, 5.935], [1.854, 9.345, 13.232], [4.496, 1.408, 11.877], [8.444, 2.309, 5.989], [2.596, 6.511, 23.85], [2.547, 7.848, 19.637], [2.592, 1.262, 23.853], [5.697, 5.976, 15.8], [6.094, 8.951, 23.908], [9.545, 5.446, 20.228], [4.341, 1.301, 21.898], [0.928, 10.127, 18.542], [9.594, 5.14, 22.378], [4.344, 2.555, 23.483], [0.845, 7.803, 23.48], [6.656, 4.445, 15.045], [7.843, 7.804, 23.48], [7.883, 0.163, 18.287], [0.896, 6.725, 19.808], [4.254, 2.983, 18.303], [7.843, 1.304, 21.898], [0.844, 2.553, 23.481], [9.57, 4.06, 18.571], [2.594, 8.952, 23.912], [4.246, 7.926, 14.983], [0.845, 4.025, 22.092], [0.84, 1.303, 21.896], [2.594, 3.703, 23.91], [9.592, 6.508, 23.85], [7.841, 6.554, 21.896], [0.582, 9.399, 12.331], [0.877, 1.283, 19.809], [6.092, 6.51, 23.85], [9.594, 3.699, 23.904], [6.064, 7.918, 19.926], [2.596, 10.39, 22.383], [7.874, 6.805, 19.672], [6.094, 1.262, 23.853], [6.094, 5.14, 22.379], [6.01, 9.966, 13.421], [6.284, 3.265, 13.509], [6.188, 4.027, 18.51], [4.33, 1.539, 19.874], [7.843, 9.277, 22.092], [6.094, 10.39, 22.383], [9.594, 8.948, 23.904], [6.094, 3.702, 23.907], [7.886, 1.53, 19.805], [4.342, 6.552, 21.893], [3.336, 3.008, 13.72], [9.561, 0.12, 20.183], [4.111, 5.504, 18.102], [6.021, 5.399, 20.126], [4.344, 4.025, 22.093], [4.343, 7.802, 23.48], [9.854, 7.969, 19.547], [5.949, 3.292, 16.496], [7.844, 2.555, 23.481], [6.179, 9.4, 18.468], [4.236, 1.776, 16.538], [4.344, 9.275, 22.094], [2.647, 5.346, 20.255], [2.488, 4.044, 18.668], [4.336, 6.814, 19.71], [9.595, 10.39, 22.381], [0.848, 9.276, 22.094], [2.594, 5.14, 22.38], [7.843, 4.026, 22.091], [6.094, 0.119, 20.227], [4.565, 0.442, 18.18], [6.095, 2.668, 20.019], [2.715, 0.167, 20.244], [5.189, 1.29, 14.79], [9.594, 1.258, 23.853], [0.843, 6.551, 21.896], [9.383, 3.575, 13.073], [10.004, 5.331, 13.727], [8.332, 5.401, 14.578], [9.829, 3.636, 16.45], [9.631, 2.65, 20.062], [2.135, 7.395, 16.656], [4.004, 6.666, 16.36], [3.241, 5.116, 15.419], [10.001, 9.68, 10.868], [7.869, 2.914, 18.305], [0.833, 2.735, 18.293], [7.838, 5.387, 18.243], [0.844, 5.316, 18.353], [9.966, 0.792, 16.925], [9.553, 9.544, 18.23], [2.388, 2.455, 16.374], [2.812, 9.41, 18.375], [9.99, 1.409, 11.784], [2.537, 2.658, 20.1], [4.99, 9.681, 15.058], [10.221, 8.52, 16.756], [6.831, 1.123, 11.336], [0.413, 2.163, 16.242], [3.107, 5.547, 12.827], [6.464, 1.336, 13.229], [4.51, 8.058, 17.896]]}, "structure_after_r2SCAN": {"cell_angstrom": [10.5, 10.5, 29.0], "elements": "O O O O Si O O Si O O O Si O O Si O O Si O O O O O O O O O O Si O Si O Si O O Si O Si O O O O Si O Si O O Si O O Si Si Si O O Si O O O O O Si Si O Si Si O Si Si Si O O O O O O O O O O Hf Hf Hf Hf Hf O Hf O O Hf Hf O O O O O O O O Hf O O O Hf Hf O Hf O O Hf Hf O Hf O O Hf O O O O O O Hf O O Hf Hf Hf O O Hf Hf Hf O Hf O O O O O O O O O Nb O O O O Nb O Mg O O O O O Nb O Mg O O Nb O O Nb O Nb O", "tags": "0100001010110000100011001011011001110111011010101010100011111110001101102121212122212111221212222211221212211112222121111221121121112222111112211111111111111111111111111", "positions_angstrom": [[1.927, 1.31, 7.484], [8.396, 7.368, 18.155], [3.949, 4.829, 5.713], [0.362, 1.265, 5.363], [1.901, 1.433, 5.851], [4.692, 8.739, 5.229], [6.249, 5.198, 9.907], [2.369, 4.428, 5.843], [10.258, 5.784, 11.963], [0.579, 6.617, 7.287], [1.717, 8.789, 14.832], [2.944, 4.155, 13.841], [9.398, 4.539, 7.064], [5.057, 4.369, 7.914], [8.849, 8.543, 5.909], [2.846, 0.21, 5.337], [8.615, 0.724, 13.716], [0.757, 1.27, 8.6], [10.086, 7.746, 5.187], [2.122, 8.178, 5.708], [3.018, -0.0, 13.37], [0.865, 6.346, 14.633], [7.41, 8.107, 5.276], [7.438, 3.297, 8.289], [5.187, 10.457, 9.463], [5.612, 6.641, 6.522], [4.912, 7.757, 9.104], [3.094, 7.949, 12.772], [5.364, 5.053, 6.483], [2.032, 6.565, 10.806], [3.426, 1.396, 12.709], [6.166, 9.104, 7.347], [8.04, 3.655, 6.812], [2.383, 1.891, 11.582], [0.176, 5.179, 9.406], [8.672, 8.238, 9.138], [9.86, 1.13, 7.796], [0.992, 1.606, 10.892], [6.758, 8.82, 16.188], [0.756, 2.57, 9.601], [2.357, 2.89, 5.289], [8.721, 9.694, 9.72], [1.391, 7.462, 15.702], [6.804, 4.389, 6.002], [0.428, 6.303, 10.553], [1.598, 4.3, 7.298], [4.108, 9.722, 15.966], [5.981, 8.136, 6.039], [0.658, 1.241, 14.326], [1.528, 5.65, 5.088], [5.66, 1.13, 10.472], [9.491, 1.085, 6.209], [6.093, 3.849, 9.036], [8.904, 10.156, 5.757], [3.611, 9.394, 7.535], [0.962, 7.053, 5.769], [1.356, 3.906, 13.772], [10.068, 7.601, 9.989], [7.376, 7.407, 9.737], [1.006, 0.24, 9.877], [5.46, 2.586, 9.81], [9.895, 1.675, 13.446], [5.876, 6.796, 10.026], [8.875, 8.168, 7.483], [4.966, 9.235, 8.426], [0.256, 5.11, 7.802], [4.866, 6.76, 11.319], [3.329, 6.633, 11.866], [3.306, 9.262, 5.935], [2.081, 9.134, 13.286], [4.799, 1.074, 11.887], [8.444, 2.309, 5.989], [3.171, 5.547, 23.776], [3.081, 6.926, 19.567], [3.167, 0.297, 23.779], [6.086, 5.116, 15.581], [6.669, 7.987, 23.834], [10.108, 4.532, 20.172], [4.916, 0.337, 21.824], [1.45, 9.241, 18.475], [10.17, 4.176, 22.304], [4.92, 1.59, 23.408], [1.42, 6.839, 23.406], [7.359, 3.752, 14.995], [8.418, 6.84, 23.406], [8.45, -0.713, 18.197], [1.454, 5.789, 19.759], [4.895, 2.214, 18.301], [8.418, 0.34, 21.824], [1.42, 1.589, 23.407], [10.14, 3.166, 18.568], [3.17, 7.987, 23.838], [4.776, 7.25, 14.873], [1.421, 3.061, 22.018], [1.415, 0.338, 21.822], [3.17, 2.738, 23.836], [10.168, 5.544, 23.776], [8.417, 5.589, 21.821], [0.836, 9.293, 12.345], [1.471, 0.374, 19.742], [6.668, 5.546, 23.776], [10.17, 2.735, 23.829], [6.584, 6.999, 19.808], [3.172, 9.426, 22.309], [8.403, 5.916, 19.598], [6.669, 0.297, 23.779], [6.669, 4.176, 22.305], [6.431, 9.421, 13.219], [6.666, 2.715, 13.504], [6.817, 3.112, 18.486], [4.915, 0.652, 19.804], [8.419, 8.312, 22.018], [6.669, 9.426, 22.308], [10.17, 7.984, 23.83], [6.67, 2.738, 23.833], [8.458, 0.608, 19.763], [4.917, 5.587, 21.819], [3.65, 2.69, 13.641], [10.111, -0.829, 20.126], [4.518, 4.744, 17.929], [6.568, 4.489, 20.038], [4.919, 3.06, 22.019], [4.919, 6.838, 23.406], [10.39, 7.039, 19.468], [6.602, 2.576, 16.432], [8.42, 1.59, 23.407], [6.715, 8.539, 18.358], [4.851, 1.072, 16.493], [4.919, 8.31, 22.02], [3.218, 4.42, 20.177], [3.046, 3.148, 18.515], [4.861, 5.902, 19.625], [10.171, 9.425, 22.306], [1.423, 8.312, 22.02], [3.17, 4.175, 22.306], [8.419, 3.062, 22.017], [6.67, -0.831, 20.155], [5.318, -0.28, 18.058], [6.695, 1.743, 20.011], [3.31, -0.756, 20.136], [5.65, 0.67, 14.697], [10.17, 0.293, 23.779], [1.418, 5.586, 21.822], [9.417, 3.194, 13.652], [10.308, 5.078, 13.749], [8.764, 5.28, 14.687], [10.33, 2.863, 16.457], [10.214, 1.707, 20.038], [2.664, 6.992, 16.589], [4.526, 5.945, 16.229], [3.398, 4.717, 15.275], [10.195, 9.548, 10.912], [8.466, 2.005, 18.285], [1.361, 1.864, 18.253], [8.41, 4.515, 18.168], [1.408, 4.444, 18.272], [10.558, 0.026, 16.844], [10.064, 8.646, 18.238], [3.007, 1.85, 16.437], [3.235, 8.39, 18.216], [10.223, 1.41, 11.85], [3.108, 1.733, 19.96], [5.511, 9.006, 14.919], [10.639, 7.755, 16.68], [7.097, 0.962, 11.184], [0.962, 1.418, 16.23], [3.326, 5.232, 12.69], [6.832, 0.806, 13.117], [5.039, 7.246, 17.794]]}, "run_times": ["melt and quench of 2 cells with the learned potential PET-MAD, 64 runs (169 atoms): 3,470 to 7,090 s each on 4 vCPUs (AMD EPYC, Intel Xeon).", "r²SCAN relaxation, 128 runs (169 atoms): 114 to 1,054 s each on 16 vCPUs (AMD EPYC, Intel Xeon).", "HSE06 single point, 4 runs (169 atoms): 475 to 845 s each on 16 vCPUs (AMD EPYC, Intel Xeon)."]}